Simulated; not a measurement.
{"formula": "CsH2AsO3S", "space_group": "Cm", "property": "band gap", "method": {"name": "HSE06, without phonons or spin–orbit coupling, but for the values that name the coupling", "program": "dft", "known_error": "In our tests on crystals other than halides to which it gave 4 to 6 eV, HSE06 missed 14 measured band gaps by 0.4 eV on average, nearly always too narrow, and 28 edges of absorption by as much, either way."}, "notes": ["Coordinates of k are in the reciprocal axes of the conventional cell."], "values": {"band_gap_eV": 4.89, "gap_type": "indirect, but nearly direct", "valence_top_at": "zone-boundary point k = (0, 0, 0.5)", "conduction_bottom_at": "Γ", "least_direct_gap_eV": 4.92, "least_direct_gap_at": "Γ", "band_gap_with_spin_orbit_eV": 4.87}, "structure": {"cell": {"a": 6.894, "b": 6.721, "c": 6.454, "beta": 105.63}, "sites": [["Cs", "2a", 0, 0, 0], ["H", "4b", 0.164, 0.1971, 0.5882], ["As", "2a", 0.4942, 0, 0.5015], ["O", "2a", 0.2521, 0, 0.5048], ["O", "4b", 0.1064, 0.3025, 0.6658], ["S", "2a", 0.5532, 0, 0.2009]], "relaxed_in": "r²SCAN", "starting_structure": "a calculated one from the Alexandria database"}, "ground_state": {"method": "r²SCAN", "program": "dft", "energy_above_hull_meV_per_atom": 43, "band_gap_eV": 4.03, "magnetic_order": "none"}, "notes_on_the_results": {"notes": ["The gap with spin–orbit coupling is HSE06's, less the 0.02 eV that the coupling takes from the gap in r²SCAN on this structure."]}, "run_times": {"this_property": ["HSE06 single point with band energies (8 atoms, 45 k-points, bands at 5 k-points): 12 s on 16 vCPUs (Intel Xeon).", "r²SCAN+SOC single point with band energies (8 atoms, 75 k-points, with a search for the band edges over many further k-points): 21 s on 16 vCPUs (Intel Xeon).", "Together these used 8.8 vCPU-minutes.", "Of these, the runs added for a study of the band edges with spin–orbit coupling (methods run: r²SCAN+SOC) used 5.6 vCPU-minutes.", "A calculation may also rest on runs that weren't added for it."]}}